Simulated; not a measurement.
{"formula": "RbLiBi2Mo4O16", "space_group": "C2/c", "property": "effective masses", "method": {"name": "r²SCAN without spin–orbit coupling or phonons, as the bare bands' conductivity masses, averaged over each edge's carriers at 300 K", "program": "The DFT code and BoltzTraP2 26.3.1", "known_error": "Without spin–orbit coupling, masses in compounds of Tl, Pb, Bi, Po or At can be far off, and in our tests on two lead chalcogenides were about four times the measured ones or more."}, "notes": ["A carrier's mass is the harmonic mean over directions.", "The distance to the next band is the least at one k-point, among the states within 0.1 eV of the edge.", "Spin–orbit coupling on its heavy atoms can change the masses markedly.", "Values are capped at 50 mₑ. A heavier mass is only rough, and the interpolation's noise can make it far too light.", "Coordinates of k are in the reciprocal axes of the conventional cell.", "The remaining notes are on the crystal's structure and ground state.", "With spin–orbit coupling a gap in r²SCAN is usually too narrow, so it needn't be nearer the real one than the gap without."], "caution": "The crystal's structure or ground state is in some doubt; see the notes after the results.", "structure": {"cell": {"a": 5.302, "b": 12.994, "c": 19.631, "beta": 93.2}, "sites": [["Rb", "4e", 0, 0.0327, 0.25], ["Li", "4e", 0, 0.315, 0.25], ["Bi", "8f", 0.0026, 0.1468, 0.0374], ["Mo", "8f", 0.0114, 0.255, 0.6496], ["Mo", "8f", 0.0227, 0.4384, 0.0927], ["O", "8f", 0.1006, 0.4075, 0.33], ["O", "8f", 0.1244, 0.1391, 0.8294], ["O", "8f", 0.1526, 0.3325, 0.0441], ["O", "8f", 0.1758, 0.2424, 0.5706], ["O", "8f", 0.2287, 0.2891, 0.7153], ["O", "8f", 0.2339, 0.4563, 0.6038], ["O", "8f", 0.2453, 0.4822, 0.4601], ["O", "8f", 0.2441, 0.3459, 0.8654]], "relaxed_in": "r²SCAN", "starting_structure": "a measured one from the Crystallography Open Database"}, "values": {"electron_mass_mₑ": 2.5, "electron_masses_by_direction_mₑ": {"along a": 0.96, "along b": 7.7, "normal to the ab plane": "over 50"}, "electron_density_of_states_mass_mₑ": 6.8, "effective_density_of_conduction_states_at_300_K_per_cm3": 4.4e+20, "conduction_bottom_at": "near k = (0.44, 0.13, 0.12)", "distance_to_the_next_conduction_band_eV": 0.0, "hole_mass_mₑ": 2.1, "hole_masses_by_direction_mₑ": {"along a": 0.99, "along b": 2.5, "normal to the ab plane": 26}, "hole_density_of_states_mass_mₑ": 3.9, "effective_density_of_valence_states_at_300_K_per_cm3": 1.9e+20, "valence_top_at": "near k = (0.39, 0, 0.28)", "distance_to_the_next_valence_band_eV": 0.0}, "ground_state": {"method": "r²SCAN", "program": "dft", "energy_above_hull_meV_per_atom": 0, "magnetic_order": "none"}, "notes_on_the_results": {"notes": ["Electrons, whose edge lies at a point near k = (0.44, 0.13, 0.12): 0.96 mₑ along a, 7.65 along b and 480 normal to the ab plane, with a harmonic mean of 2.55. Their density-of-states mass, with all bands and valleys, is 6.79 mₑ. At the edge's own wavevector, the next band lies 0.02 eV higher. Among the states within 0.1 eV of the edge, that vertical distance falls to zero.", "The remaining notes are on the crystal's structure and ground state.", "The ground state's band edges weren't searched for again with spin–orbit coupling, so its gap with that may be too wide.", "Without spin–orbit coupling, a wide gap in r²SCAN of an oxide of Bi is typically within about 10% of the measured edge of absorption."]}, "run_times": {"this_property": ["r²SCAN single point with band energies, 6 runs (48 atoms, 20 k-points): from 11 s (bands at 2 k-points) to 3.4 min (bands at 320 k-points) on 16 vCPUs (AMD EPYC), summing to 9.8 min.", "BoltzTraP2, band interpolation and Boltzmann transport (48 atoms, 11 bands, 461 irreducible k-points): 6 s on 4 vCPUs (AMD EPYC).", "Together these used 2.6 vCPU-hours."]}}